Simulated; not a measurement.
{"formula": "HfZrO4", "space_group": "P2_1", "property": "a dopant's or impurity's charge states, levels and formation energy", "of": {"defect": "Y on Hf's site"}, "series": ["Guests on Hf's site in HfZrO4 (P2_1)", "Y on Hf's site in different crystals"], "results": {"r²SCAN": {"method": {"name": "r²SCAN supercell at one k-point, searched from several starting structures in PBEsol, corrected for its size, and set against HSE06's band edges, with the energies of the states that are stable or nearly so from a larger supercell of 192 atoms", "program": "VASP 6.6.1 for the supercells and the alignment of the band edges, and our DFT code for the host's permittivities, gap in HSE06 and competing phases, with our own scripts for the search, the relaxations and the size correction", "known_error": "As it's run here, 23 levels of single acceptors were 0.20 eV from measured ones on average, or 48% of their mean depth, and mostly too deep. It gave no value for 1 more, which may be the harder ones. The tests of the method as it's run here weren't blind: the calculation, and our rules for which values count, were refined after results on those cases had been seen, though nothing was fitted to them. With earlier builds and no larger supercell, a blind test missed our pass mark on 15 acceptors, whose depths were 0.20 eV from measured ones on average (75% of the mean depth), and mostly too large. Localised holes have come out as much as 0.8 eV too deep, which for Zn in Ga₂O₃ was 108% of the measured depth. Formation energies were checked only for 8 interstitial 3d metals in Si, and were 0.43 eV (16%) from measured ones on average, and mostly too low.", "formation_energies": "They are VASP's, all lowered by 0.17 eV, which is our DFT code's difference from it on single points at a charge of −1, each with its own elements. That is because VASP's PAW files here are lighter."}, "values": {"host_band_gap_in_HSE06_eV": 5.71, "stable_charges": [1, 0, -1], "transition_levels": [{"charges": "+1/0", "above_valence_band_eV": null, "below_conduction_band_eV": null}, {"charges": "0/-1", "rests_on": "the carrier's orbital in the distorted cell without it, which avoids self-interaction", "above_valence_band_eV": 0.82, "below_conduction_band_eV": 4.88, "kind": "hole localised at the defect"}], "formation_energy_with_fermi_level_at_valence_band_top_eV": {"+1": 1.25, "0": 1.78, "-1": 2.61}, "formation_energy_with_fermi_level_in_mid_gap_eV": -0.24, "growth_for_these_energies": {"favours_the_defect": "most", "chemical_potentials_from_elements_at_0_K_eV": {"Y": -8.3, "Hf": -9.21}, "in_equilibrium_with": ["the phases into which the crystal would decompose, in its place", "O₂ gas at 1000 K and 1 bar", "solid ZrO₂ from the Materials Project", "solid HfO₂ from the Materials Project", "solid Y₂Zr₄O₁₁ from our own calculations"]}, "unpaired_electrons": {"+1": 0, "0": 1, "-1": 0}, "capture_of_a_carrier": {"charge_before": 0, "captures": "electron", "zero_phonon_line_eV": 4.88, "relaxation_energy_eV": 1.12, "mean_phonon_energy_meV": 52, "huang_rhys_factor": 21.5, "classical_barrier_to_nonradiative_capture_eV": 3.15, "emission_peak_if_radiative_eV": 3.76, "emission_width_at_300_K_eV": 0.65}, "further_charges_may_be_stable": true}, "bader_charges": {"method": "Bader's partition of r²SCAN's density in our DFT code, on VASP's structures and spins, in units of e. They are usually much smaller than formal charges.", "by_the_cell's_charge": {"+1": {"guest": 2.25, "atom_that_it_replaces": 2.74, "nearest_neighbours": [{"element": "O", "count": 7, "mean_charge": -1.27, "in_the_perfect_crystal": -1.36}]}, "−1": {"guest": 2.25, "atom_that_it_replaces": 2.74, "nearest_neighbours": [{"element": "O", "count": 7, "mean_charge": -1.36, "in_the_perfect_crystal": -1.36}]}}}, "second_code": {"method": "Our DFT code repeated the stable states in r²SCAN as single points on VASP's structures and spins, with its own PAW files and its own energies of the elements. It then searched each for a lower electronic state, with the spin free and the atoms held. The structures, the band edges, any change in a larger supercell and any hydrogen-like estimate are taken from the first calculation, so those aren't checked. For a localised carrier only the closed shell at its structure was repeated, since its energy is taken from that.", "levels_above_valence_band": {"(0/−1)": {"VASP_eV": 0.82, "dft_eV": 0.81, "difference_as_percent_of_the_gap": -0.2}}, "formation_energy_from_the_elements_in_mid_gap": {"dft_eV": 0.66, "difference_as_percent": -20.9}, "search_by_charge": {"+1": "It found no state more than 0.05 eV lower.", "−1": "It found no state more than 0.05 eV lower."}}}, "HSE06": {"method": {"name": "HSE06 supercell at one k-point, with the atoms relaxed from where r²SCAN left them after a search in PBEsol, and corrected for its size, with r²SCAN's changes of energy in a larger supercell of 192 atoms", "program": "Our DFT code, after the semilocal runs in VASP 6.6.1, with our own scripts for the search, the relaxations and the size correction", "known_error": "As it's run here, 22 levels of single acceptors were 0.12 eV from measured ones on average, or 29% of their mean depth. It gave no value for 2 more, which may be the harder ones. The tests of the method as it's run here weren't blind: the calculation, and our rules for which values count, were refined after results on those cases had been seen, though nothing was fitted to them. It usually binds a localised hole less deeply than the study in r²SCAN does."}, "values": {"host_band_gap_eV": 5.74, "stable_charges": [1, -1], "transition_levels": [{"charges": "+1/-1", "above_valence_band_eV": 0.86, "below_conduction_band_eV": 4.88}], "further_charges_may_be_stable": true}}, "DD-RSH-CAM": {"method": {"name": "DD-RSH-CAM supercell at one k-point, with the atoms relaxed from where r²SCAN left them after a search in PBEsol, and corrected for its size, with r²SCAN's changes of energy in a larger supercell of 192 atoms", "program": "Our DFT code, after the semilocal runs in VASP 6.6.1, with our own scripts for the search, the relaxations and the size correction", "known_error": "As it's run here, 20 levels of single acceptors were 0.53 eV from measured ones on average, or 122% of their mean depth, and mostly too deep. We count that as a miss. It gave no value for 4 more, which may be the harder ones. The tests of the method as it's run here weren't blind: the calculation, and our rules for which values count, were refined after results on those cases had been seen, though nothing was fitted to them. Localised holes have come out over 1 eV too deep, which for Li in MgO is over 150% of the measured depth."}, "values": {"host_band_gap_eV": 6.72, "stable_charges": [1, -1], "transition_levels": [{"charges": "+1/-1", "above_valence_band_eV": 1.56, "below_conduction_band_eV": 5.16}], "further_charges_may_be_stable": true}}}, "formation_energy_from_the_elements_in_mid_gap": {"about": "The guest comes from its element at 0 K, and any atom that it replaces returns to its own, so no compound limits their chemical potentials. The Fermi level is in the middle of HSE06's gap, and each method has its own lowest charge there. The elements have r²SCAN's structures and magnetic orders in each method, but for weak moments and moves worth under 0.05 eV, and any change that r²SCAN found in a larger supercell is added in each. Unless it's noted otherwise, the r²SCAN and rev-vdW-DF2 values are VASP's, shifted by our DFT code's difference from it on single points in r²SCAN. The HSE06 value comes from the same code and supercells as its levels, with no dispersion forces. The rev-vdW-DF2 value comes from single points in VASP on r²SCAN's structures and spins, at each charge within 0.5 eV of the lowest in r²SCAN. HSE06's and rev-vdW-DF2's formation energies haven't been checked against measurements. HSE06's value rests on elemental Hf and Y, and a hybrid is poorly suited to a metal with partly filled d bands.", "r²SCAN": {"program": "VASP, shifted towards our DFT code", "charge": -1, "energy_eV": 0.66}, "HSE06": {"program": "our DFT code", "charge": -1, "energy_eV": 0.61, "by_charge_with_fermi_level_at_valence_band_top_eV": {"+1": 1.77, "−1": 3.48}}, "rev-vdW-DF2": {"program": "VASP, shifted towards our DFT code", "charge": -1, "energy_eV": 0.48}, "agreement": {"on_the_sign": "they agree", "spread_eV": 0.18, "spread_as_percent_of_the_mean_size": 31}}, "explaining_quantities": {"about": "These are for the first supercell, and the charges that came out stable, except those whose energy is only an estimate. Each functional relaxes from the last one's structure, and stops once it's predicted to gain under 8 meV more (16 in r²SCAN, after its first step), so distances may be a few hundredths of an Å off its own minimum, or still the last one's. One k-point can split bonds that should be equal, by as much as 6% for a soft centre in a narrow gap, and so a splitting of that size doesn't show a real distortion. A guest's move off its site may be false too. Orbitals are Kohn–Sham ones at the supercell's one k-point, which misses the band edges, and count from that functional's own valence-band top with no correction for the cell's charge, so they aren't transition levels. The nearest atoms needn't all be bonded.", "host_band_edges_on_r²SCAN's_structure_with_the_mean_potentials_aligned": {"r²SCAN": {"valence_band_top_eV": 0.0, "conduction_band_bottom_eV": 4.57}, "HSE06": {"valence_band_top_eV": -0.73, "conduction_band_bottom_eV": 4.98}}, "host_static_permittivity_in_r²SCAN_principal_values": [20.5, 24.6, 25.8], "r²SCAN": {"moments_and_shares": "within VASP's atomic spheres", "nearest_atoms_of_the_replaced_atom_Å": {"O": [2.03, 2.11, 2.13, 2.13, 2.14, 2.23, 2.25]}, "by_charge": {"+1": {"no_atom_moved_in_this_functional": true, "nearest_atoms_Å": {"O": [2.24, 2.25, 2.25, 2.26, 2.29, 2.38]}, "guest_off_its_site_Å": 0.08, "largest_move_of_a_host_atom_Å": 0.89, "the_cell's_moment_μB": 0, "highest_filled_orbital": {"eV": -0.08, "percent_on_the_guest": 0}, "lowest_empty_orbital": {"eV": 3.26, "percent_on_the_guest": 3}}, "0": {"nearest_atoms_Å": {"O": [2.16, 2.21, 2.28, 2.29, 2.32, 2.35, 2.38]}, "guest_off_its_site_Å": 0.03, "largest_move_of_a_host_atom_Å": 0.24, "percent_of_the_trapped_carrier_on_the_guest": 2}, "-1": {"no_atom_moved_in_this_functional": true, "nearest_atoms_Å": {"O": [2.15, 2.21, 2.26, 2.29, 2.29, 2.33, 2.35]}, "guest_off_its_site_Å": 0.05, "largest_move_of_a_host_atom_Å": 0.17, "the_cell's_moment_μB": 0, "highest_filled_orbital": {"eV": -0.06, "percent_on_the_guest": 0}, "lowest_empty_orbital": {"eV": 4.62, "percent_on_the_guest": 0}}}}, "HSE06": {"moments_and_shares": "Hirshfeld's and Voronoi's, in our DFT code", "nearest_atoms_of_the_replaced_atom_Å": {"O": [2.04, 2.12, 2.14, 2.14, 2.14, 2.23, 2.26]}, "by_charge": {"+1": {"nearest_atoms_Å": {"O": [2.24, 2.24, 2.25, 2.26, 2.27, 2.39]}, "guest_off_its_site_Å": 0.07, "largest_move_of_a_host_atom_Å": 0.9, "the_cell's_moment_μB": 0, "highest_filled_orbital": {"eV": -0.09, "percent_on_the_guest": 0}, "lowest_empty_orbital": {"eV": 5.19, "percent_on_the_guest": 2}}, "-1": {"nearest_atoms_Å": {"O": [2.15, 2.21, 2.27, 2.27, 2.29, 2.33, 2.36]}, "guest_off_its_site_Å": 0.05, "largest_move_of_a_host_atom_Å": 0.16, "the_cell's_moment_μB": 0, "highest_filled_orbital": {"eV": -0.09, "percent_on_the_guest": 0}, "lowest_empty_orbital": {"eV": 5.8, "percent_on_the_guest": 0}}}}, "DD-RSH-CAM": {"moments_and_shares": "Hirshfeld's and Voronoi's, in our DFT code", "nearest_atoms_of_the_replaced_atom_Å": {"O": [2.04, 2.11, 2.12, 2.12, 2.15, 2.24, 2.3]}, "by_charge": {"+1": {"nearest_atoms_Å": {"O": [2.2, 2.24, 2.25, 2.26, 2.26, 2.26, 2.41]}, "guest_off_its_site_Å": 0.07, "largest_move_of_a_host_atom_Å": 0.94, "the_cell's_moment_μB": 0, "highest_filled_orbital": {"eV": -0.08, "percent_on_the_guest": 0}, "lowest_empty_orbital": {"eV": 6.43, "percent_on_the_guest": 2}}, "-1": {"nearest_atoms_Å": {"O": [2.15, 2.21, 2.25, 2.28, 2.28, 2.33, 2.38]}, "guest_off_its_site_Å": 0.06, "largest_move_of_a_host_atom_Å": 0.16, "the_cell's_moment_μB": 0, "highest_filled_orbital": {"eV": -0.09, "percent_on_the_guest": 0}, "lowest_empty_orbital": {"eV": 6.78, "percent_on_the_guest": 0}}}}}, "structure": {"host": {"relaxed_in": "r²SCAN", "relaxed_by": "our DFT code", "cell": {"a": 5.051, "b": 5.078, "c": 5.266, "beta": 90.03}, "sites": [["Hf", "2a", 0.2324, 0, 0.032], ["Zr", "2a", 0.234, 0.501, 0.4687], ["O", "2a", 0.0368, 0.2497, 0.7328], ["O", "2a", 0.0386, 0.7501, 0.7708], ["O", "2a", 0.428, 0.1385, 0.3663], ["O", "2a", 0.4337, 0.6431, 0.1328]], "starting_structure": "an ordered model of a disordered alloy, made by putting other elements into a structure from the Materials Project or the Crystallography Open Database and relaxing it with the learned potential PET-OMat"}, "defect_in_r²SCAN": {"supercell_vectors_Å": [[-0.005, 0.0, 10.532], [10.099, 0.0, 5.265], [-0.002, 10.155, 5.266]], "the_16_nearest_atoms_from_the_guest_by_charge_Å": {"+1": [["O", -0.95, -1.3, -1.48], ["O", 1.13, 0.82, 1.76], ["O", -1.34, -1.31, 1.24], ["O", -1.42, 1.35, 1.1], ["O", 1.67, 0.9, -1.21], ["O", 1.14, -1.89, 0.58], ["O", -1.03, 1.39, -1.63], ["O", 1.26, 0.92, -2.67], ["O", 1.83, -1.79, -2.07], ["Zr", 0.08, -2.54, 2.27], ["Hf", -2.27, -2.53, -0.37], ["Zr", 0.08, 2.58, 2.29], ["Hf", -2.29, 2.57, -0.34], ["Zr", -2.32, 0.03, 2.59], ["Zr", -2.27, 0.03, -2.66], ["O", -3.3, 0.76, -0.87]], "0": [["O", 1.78, 0.82, -0.9], ["O", -1.07, -1.31, -1.42], ["O", 1.05, -1.93, 0.62], ["O", -1.45, 1.35, 1.15], ["O", -1.42, -1.31, 1.29], ["O", -1.07, 1.33, -1.61], ["O", 1.03, 0.78, 1.99], ["O", 1.67, -1.78, -2.04], ["Zr", 0.0, -2.54, 2.32], ["O", 1.01, 3.27, 0.56], ["Hf", -2.37, -2.54, -0.31], ["Hf", -2.35, 2.55, -0.32], ["Zr", -0.03, 2.6, 2.35], ["Zr", -2.4, 0.02, -2.6], ["Zr", -2.37, 0.03, 2.64], ["O", -3.4, 0.75, -0.83]], "-1": [["O", 1.78, 0.82, -0.88], ["O", -1.08, -1.31, -1.41], ["O", 1.01, 0.79, 1.86], ["O", 1.03, -1.94, 0.62], ["O", -1.47, 1.34, 1.14], ["O", -1.43, -1.31, 1.3], ["O", -1.09, 1.33, -1.6], ["O", 1.67, -1.78, -2.02], ["Zr", -0.02, -2.53, 2.34], ["Zr", -0.02, 2.57, 2.34], ["Hf", -2.36, 2.55, -0.3], ["Hf", -2.38, -2.53, -0.3], ["O", 1.01, 3.3, 0.57], ["Zr", -2.39, 0.01, -2.61], ["Zr", -2.36, 0.03, 2.66], ["O", -3.4, 0.75, -0.83]]}}}, "notes": {"on all the methods": ["Charges from +1 to −1 were calculated, in a supercell of 96 atoms whose images lie 10.5 Å apart. There, at one mean-value k-point, away from Γ, VASP relaxed 59 defect structures with PBEsol, and then, with r²SCAN, the best at each charge that the defect held. A relaxation stops, often at its first step in the second functional, once it is predicted to gain under 4 meV more in the first or 8 meV in the second (16 after its first step), and that gain is counted. One that runs out of steps may have up to 50 meV left. The size correction (after Kumagai and Oba) uses a static permittivity of 20 to 26 by axis. Of the structures in PBEsol, 16 began from random distortions, at charges of +1 and −1, and twelve of these came to no usable end. Where PBEsol left other forms near the best there, the lowest few were relaxed in r²SCAN too. Last, at +1, 16 in PBEsol began with two of the host's O atoms joined, which led to a lower state at a charge of +1. That stage, with its finds carried to nearby charges, lowered the first supercell's own state by 0.08 eV at +1.", "The search didn't go past a charge of +1, at which two O are bonded to each other. Such a state can often take a further hole, so a higher charge may be stable.", "This Y has no valence electron left to give once the defect's charge is −1, so at +1 the further holes are on the host's atoms.", "Only the nearest neighbours are listed, so longer bonds may be left out.", "Every value leaves out spin–orbit coupling, which in r²SCAN narrows the host's gap by 0.03 eV (1%).", "The host was relaxed with its symmetry kept. On a coarser k-mesh that both codes took, VASP's gap with the supercell's PAW files differs from our DFT code's in HSE06 by −0.027 eV (−0.5%), and in DD-RSH-CAM by −0.045 eV (−0.7%). The conduction-band bottom is set by our DFT code's gap, so depths below it from VASP's cells would change by as much against VASP's own.", "DD-RSH-CAM's share of exact exchange comes from the electronic permittivity in r²SCAN, and wasn't made self-consistent. Fitted to the screening in the random-phase approximation on r²SCAN's bands, its inverse range is 1.51 Å⁻¹.", "The search can still miss a lower structure. In 91 settled defects of a random sample, twelve further random starting structures at each charge that they held lowered the least energy at some Fermi level by over 0.1 eV in 11, in r²SCAN's first supercell. The median of those falls was 0.4 eV (17% of the gap), and the largest 1.9 eV. Counting unstable charges too, 27 of 424 states fell by over 0.1 eV. This record's values include no such further random structures.", "At a charge of +1, the search's last stage replaced its earlier state, for a gain of under 0.5 eV. That earlier state could still be the lower in a larger supercell or a hybrid.", "To scale any error here, 0.1 eV is 1.8% of this crystal's gap in HSE06. The tests and other runs of ours that the methods' notes cite mostly used earlier builds of the programs."], "on r²SCAN": ["Aligned by the mean electrostatic potential, HSE06's valence-band top lies 0.73 eV below r²SCAN's, and its conduction-band bottom 0.41 eV above r²SCAN's, whose gap is 4.57 eV with the supercell's settings. Unless it is said below, a deep level stays put while those edges move, so its depth changes by that edge's shift.", "With r²SCAN, VASP also relaxed the states that are stable or nearly so in a larger supercell, of 192 atoms whose images lie 14.3 Å apart, and corrected them likewise. That changed their energies by +0.01 eV at +1, −0.01 eV at 0 with the hole trapped and −0.01 eV at −1. The results include those changes, while the structures and the relaxation that follows a capture are the first cell's. Any other charge takes the change of the nearest one that was repeated without a trapped carrier. Counting from the valence-band top, the first cell alone gave (+1/0) unsettled at 0.55 eV; (0/−1) at 0.83 eV.", "The level (+1/0) isn't settled, since if the localised hole comes out too deep, it comes out too near the valence band. The crossing (+1/−1) doesn't depend on that, and lies 0.68 eV above the valence-band top. At the level (0/−1) the hole is localised on a single O (one with 2 Hf and 1 Zr neighbours). Its energy is taken from the orbital that it empties, in the distorted cell with that orbital filled, since r²SCAN would spread it out, and moves with the valence-band top from r²SCAN to HSE06.", "At a charge of −1, it has 7 O at 2.15 to 2.35 Å, where Hf had 7 O at 2.03 to 2.25 Å. At a charge of 0 the defect has the localised hole. 61% of its orbital is on one O, with 18% on another O nearby. The first O's 2 bonds to Hf, of 2.02 to 2.13 Å, lengthen by 0.11 Å, and its bond to Zr, of 2.18 Å, lengthens by 0.08 Å.", "These energies put the crystal 19 meV per atom above its competing phases of other formulas, which is within the functional's error, so it is taken as level with them, which narrows the chemical potentials' range or fixes them.", "At a charge of 0 the defect can capture an electron from the conduction-band bottom, which frees 4.88 eV. The atoms then move, by 2.7 amu^½ Å in mass-weighted distance, and give 1.12 eV to phonons, so the emission peaks at 3.76 eV. Of that relaxation, 0.31 eV is the correction for the cell's size, mostly for the ions' polarisation beyond it. The motion and its forces are only those within the cell. By the forces that set off that motion, the phonons' mean energy is 52 meV, and so the Huang–Rhys factor is 22. That makes the band 0.57 eV wide at half its height in the cold, and 0.65 eV at 300 K. The two states' parabolas cross 3.1 eV up, which is the classical barrier to capture without light. Any error in HSE06's gap passes into these energies. Stiff modes rule the phonons' mean energy, so the Huang–Rhys factor is a lower bound. The electron is taken from its band's edge, though by this method it first traps itself in this crystal, by 0.38 eV, which would lower the zero-phonon line by as much. In our tests of an earlier version of this method in GaN, emission peaks were 0.15 to 0.9 eV too low, or 4 to 26% of its gap.", "By this method a hole also traps itself in the perfect crystal, by 0.58 eV, so no more than the rest of its depth binds it to the defect.", "These numbers aren't settled, and are only for information. Counted from the valence-band top, the runs put the level (+1/0) at 0.54 eV.", "O₂ is taken as no richer than at 1000 K and 1 bar, and all else is at 0 K. With the Fermi level less than 3.10 eV below the conduction-band bottom its energy is below zero, so it would form until it had pushed the Fermi level back.", "The charge 0 is stable by only 0.14 eV, which is within this method's error, so it may not be stable at all. Where Y has a partly filled d shell, its levels are less sure, since r²SCAN misplaces such a shell. HSE06 often makes so wide a gap too narrow, by a few tenths of an eV or, in the widest, by over 2 eV, so levels may lie further from one edge or both than is given, and one just inside the true gap may be missed. The edges' error also passes into the formation energies of charged states, and of those with a shallow or localised carrier.", "The chemical potentials rest on energies at 0 K in r²SCAN, by our DFT code, of the elements, the host and any competing phases, each relaxed within its symmetry and searched for lower magnetic states in small cells. Those phases were picked from lists of known and predicted crystals by earlier calculations and learned potentials' estimates, so one may have been missed. Unmeasured cells that seem to be only the host with a little of the guest weren't counted.", "The potentials depend on a compound of which our lists have no measured structure. If it isn't really so stable, the defect would usually cost less.", "Between the charges +1 and −1 this Y's Bader charge changes by only 0.01 e, so the carriers that make that difference probably lie mostly on the host's atoms."], "on HSE06": ["Our DFT code then relaxed the perfect cell and three of the defect's structures in HSE06, on the same lattice. The perfect cell's atoms moved by up to 0.02 Å, which gained 0.13 eV, and the defect's structures were given the same moves beforehand. The valence-band top and the gap of 5.74 eV are HSE06's by our DFT code for the crystal's own cell, whose atoms were relaxed likewise, but on a k-mesh and with its symmetry kept. That widened the gap by 0.03 eV.", "At each structure's end our DFT code searched for a lower electronic state, with the net spin free. The atoms were held in that search, so it can miss a state that is lower only once they have moved. For the states that count it found none more than 0.03 eV lower.", "With r²SCAN, VASP also relaxed the states that are stable or nearly so in a larger supercell, of 192 atoms whose images lie 14.3 Å apart, and corrected them likewise. That changed their energies by +0.01 eV at +1, −0.01 eV at 0 and −0.01 eV at −1. HSE06 wasn't run in that cell, and its energies at those charges are given the same changes. Any other charge takes the change of the nearest one that was repeated without a trapped carrier. Where its own hole is spread and not trapped, that state takes the change of the one without it.", "As the Fermi level rises through the gap, the defect's charge goes from +1 to −1. (+1/−1) lies 0.86 eV above the valence-band top and 4.88 eV below the conduction-band bottom. It takes more than one electron at once (negative U), and there the charge 0 lies 0.28 eV higher.", "Counting from the valence-band top, the study from r²SCAN's energies, in HSE06's gap of 5.71 eV on r²SCAN's structure, has (+1/0) unsettled at 0.54 eV; (0/−1) at 0.83 eV. That study's energy at a charge of 0 isn't plain r²SCAN's, whose self-interaction tends to spread a carrier. The trapped hole's energy is taken from its orbital, as calculated in the same structure without that carrier.", "At a charge of −1, it has 7 O at 2.15 to 2.36 Å, where Hf had 7 O at 2.04 to 2.26 Å.", "The defect's own relaxation in HSE06 gained 0.04 eV at +1, 0.02 eV at 0 and 0.01 eV at −1. With self-interaction taken out, the study in r²SCAN traps a hole 0.83 eV from the valence-band top, at a charge of 0. Methods can differ by half an eV or more on such a carrier, even on one structure.", "The following capture's numbers are only for information, and aren't settled, since one of its two states isn't counted as stable. At a charge of 0 the defect can capture an electron from the conduction-band bottom, which frees 5.16 eV. The atoms then move, by 3.0 amu^½ Å in mass-weighted distance, and give 1.26 eV to phonons, so the emission peaks at 3.89 eV. Of that relaxation, 0.29 eV is the correction for the cell's size, mostly for the ions' polarisation beyond it. The motion and its forces are only those within the cell. By the forces that set off that motion, the phonons' mean energy is 52 meV, and so the Huang–Rhys factor is 24. That makes the band 0.60 eV wide at half its height in the cold, and 0.69 eV at 300 K. The two states' parabolas cross 3.0 eV up, which is the classical barrier to capture without light. Any error in HSE06's gap passes into these energies. This capture is at the level (0/−1), 0.58 eV above the valence-band top and 5.16 eV below the conduction-band bottom. That isn't among the levels above, since the state at a charge of 0 misses being stable by 0.28 eV where it comes nearest. In that state, with one unpaired electron and 65% of the atoms' spin on one O, it has 7 O at 2.15 to 2.39 Å, where Hf had 7 O at 2.04 to 2.26 Å.", "HSE06 often makes so wide a gap too narrow, by a few tenths of an eV or, in the widest, by over 2 eV, so levels may lie further from one edge or both than is given, and one just inside the true gap may be missed."], "on DD-RSH-CAM": ["Our DFT code then relaxed the perfect cell and three of the defect's structures in DD-RSH-CAM, on the same lattice. The perfect cell's atoms moved by up to 0.06 Å, which gained 0.25 eV, and the defect's structures were given the same moves beforehand. The valence-band top and the gap of 6.72 eV are DD-RSH-CAM's by our DFT code for the crystal's own cell, whose atoms were relaxed likewise, but on a k-mesh and with its symmetry kept. That widened the gap by 0.06 eV. DD-RSH-CAM's share of exact exchange falls from 100% at short range to 20% at long range, which is the inverse of the crystal's electronic permittivity, and is half way between at 0.3 Å. Where a band edge is made of d levels whose shell isn't full, DD-RSH-CAM's gap can be far too wide: by 1 to 3 eV in the monoxides from MnO to NiO (Liu et al., 2020, J. Phys.: Condens. Matter 32, 015502). In our tests it is 0.7 eV too wide in TiO₂, whose shell is empty, and in LiCoO₂, whose cobalt has no moment, it is 6.5 eV where HSE06 gives 4.2.", "At each structure's end our DFT code searched for a lower electronic state, with the net spin free. The atoms were held in that search, so it can miss a state that is lower only once they have moved. For the states that count it found none more than 0.03 eV lower.", "With r²SCAN, VASP also relaxed the states that are stable or nearly so in a larger supercell, of 192 atoms whose images lie 14.3 Å apart, and corrected them likewise. That changed their energies by +0.01 eV at +1, −0.01 eV at 0 and −0.01 eV at −1. DD-RSH-CAM wasn't run in that cell, and its energies at those charges are given the same changes. Any other charge takes the change of the nearest one that was repeated without a trapped carrier. Where its own hole is spread and not trapped, that state takes the change of the one without it.", "As the Fermi level rises through the gap, the defect's charge goes from +1 to −1. (+1/−1) lies 1.56 eV above the valence-band top and 5.16 eV below the conduction-band bottom. It takes more than one electron at once (negative U), and there the charge 0 lies 0.20 eV higher.", "Counting from the valence-band top, the study from r²SCAN's energies, in HSE06's gap of 5.7 eV, has (+1/0) unsettled at 0.54 eV; (0/−1) at 0.83 eV. That puts (0/−1) 4.88 eV below HSE06's conduction-band bottom. That study's energy at a charge of 0 isn't plain r²SCAN's, whose self-interaction tends to spread a carrier. The trapped hole's energy is taken from its orbital, as calculated in the same structure without that carrier.", "At a charge of −1, it has 7 O at 2.15 to 2.38 Å, where Hf had 7 O at 2.04 to 2.30 Å. At a charge of +1, it has 7 O at 2.20 to 2.41 Å, where Hf had 7 O at 2.04 to 2.30 Å, and one O atom has moved 0.9 Å towards the defect's site, and two O have formed a bond of 1.44 Å.", "The defect's own relaxation in DD-RSH-CAM gained 0.07 eV at +1, 0.06 eV at 0 and 0.01 eV at −1. With self-interaction taken out, the study in r²SCAN traps a hole 0.83 eV from the valence-band top, at a charge of 0. Methods can differ by half an eV or more on such a carrier, even on one structure.", "The following capture's numbers are only for information, and aren't settled, since one of its two states isn't counted as stable. At a charge of 0 the defect can capture an electron from the conduction-band bottom, which frees 5.36 eV. The atoms then move, by 3.4 amu^½ Å in mass-weighted distance, and give 1.38 eV to phonons, so the emission peaks at 3.98 eV. Of that relaxation, 0.29 eV is the correction for the cell's size, mostly for the ions' polarisation beyond it. The motion and its forces are only those within the cell. By the forces that set off that motion, the phonons' mean energy is 52 meV, and so the Huang–Rhys factor is 27. That makes the band 0.63 eV wide at half its height in the cold, and 0.72 eV at 300 K. The two states' parabolas cross 2.9 eV up, which is the classical barrier to capture without light. Any error in DD-RSH-CAM's gap passes into these energies. This capture is at the level (0/−1), 1.36 eV above the valence-band top and 5.36 eV below the conduction-band bottom. That isn't among the levels above, since the state at a charge of 0 misses being stable by 0.20 eV where it comes nearest. In that state, with one unpaired electron and 78% of the atoms' spin on one O, it has 7 O at 2.15 to 2.38 Å, where Hf had 7 O at 2.04 to 2.30 Å."]}, "run_times": ["HSE06 single point, with a search for lower states, in our DFT code (96 atoms): 25 s on one H100.", "HSE06 relaxation, with a search for lower states, in our DFT code (96 atoms): 19 s on one H200.", "HSE06 band edges of the host in our DFT code (12 atoms): 17 s on 16 vCPUs (AMD EPYC).", "HSE06 relaxation of the host's own cell in our DFT code (12 atoms): 60 s on 8 vCPUs (Intel Xeon).", "HSE06 band edges of the host in our DFT code (12 atoms): 54 s on 8 vCPUs (Intel Xeon).", "HSE06 relaxation, with a search for lower states, in our DFT code, 3 runs (96 atoms): 1,181 to 1,988 s each on 8 vCPUs (AMD EPYC, Intel Xeon).", "DD-RSH-CAM single point, with a search for lower states, in our DFT code (96 atoms): 37 s on one H200.", "DD-RSH-CAM relaxation, with a search for lower states, in our DFT code (96 atoms): 30 s on one H200.", "DD-RSH-CAM band edges of the host in our DFT code (12 atoms): 31 s on 16 vCPUs (AMD EPYC).", "DD-RSH-CAM relaxation of the host's own cell in our DFT code (12 atoms): 119 s on 8 vCPUs (AMD EPYC).", "DD-RSH-CAM band edges of the host in our DFT code (12 atoms): 67 s on 8 vCPUs (AMD EPYC).", "DD-RSH-CAM relaxation, with a search for lower states, in our DFT code, 3 runs (96 atoms): 1,454 to 3,494 s each on 8 vCPUs (AMD EPYC, Intel Xeon).", "HSE06 single point, with a search for lower states, in our DFT code (96 atoms): 224 s on 8 vCPUs (AMD EPYC).", "DD-RSH-CAM single point, with a search for lower states, in our DFT code (96 atoms): 404 s on 8 vCPUs (AMD EPYC).", "HSE06 single point of a reference in our DFT code, 2 runs (2 atoms): 32 to 61 s each on 8 vCPUs (AMD EPYC).", "r²SCAN single point, with a search for lower states, in our DFT code, 4 runs (96 atoms): 68 to 172 s each on 8 vCPUs (AMD EPYC, Intel Xeon).", "r²SCAN single point of a reference in our DFT code, 2 runs (2 atoms): 7 to 11 s each on 8 vCPUs (AMD EPYC, Intel Xeon)."]}